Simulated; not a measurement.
{"formula": "BaNb4O6", "space_group": "P4/mmm", "property": "dilute substitutional solute", "of": {"solute": "Ni"}, "method": {"name": "r²SCAN supercell, relaxed in a fixed cell and corrected for its strain", "program": "dft", "known_error": "In pure non-magnetic metals, plain r²SCAN missed 22 measured heats of solution by 0.13 eV on average and up to 0.5, 32 changes of volume by 0.6 Å³ and up to 3.8, with transition metals' the worst, and 18 bindings with a vacancy by 0.07 eV and up to 0.2, and all three heats at saturation were 0.3 to 0.7 eV too high; no compound was checked."}, "notes": ["One atom of Ni took the place of one of Nb or O or Ba in a supercell of 66 atoms that repeats every 9.4 Å, and the atoms were relaxed in the fixed cell. Each of six unlike sites was calculated.", "An element's sites are numbered in the order in which the structure lists them."], "values": {"replaces": "Nb", "site": ["Nb", "2e", 0, 0.5, 0.5], "heat_of_solution_from_its_element_eV": 2.1, "chemical_potential_of_the_replaced_atom_for_that_heat_from_its_element_eV": -0.21, "heat_of_solution_at_saturation_eV": 2.41, "change_of_volume_Å3_per_solute_atom": -5.5, "solute_moment_μB": 1.0}, "structure": {"cell": {"a": 4.193, "c": 8.215}, "sites": [["Ba", "1a", 0, 0, 0], ["Nb", "2e", 0, 0.5, 0.5], ["Nb", "2h", 0.5, 0.5, 0.2536], ["O", "1b", 0, 0, 0.5], ["O", "1c", 0.5, 0.5, 0], ["O", "4i", 0, 0.5, 0.243]], "relaxed_in": "r²SCAN", "starting_structure": "a calculated one from the Materials Project"}, "ground_state": {"method": "r²SCAN", "program": "dft", "energy_above_hull_meV_per_atom": 0, "magnetic_order": "none"}, "notes_on_the_results": {"notes": ["Its heat of solution on Nb1 is 2.10 eV, counted from ferromagnetic fcc Ni (space group Fm-3m). That is for the growth of the host that favours the solute most, with a chemical potential, counted from the element at 0 K, of −0.21 eV for Nb, in equilibrium with solid Ba₃Nb₁₆O₂₃ from the Materials Project and solid Ba₄Nb₁₄O₂₃ from the Materials Project. The heat would be 2.53 eV on Nb2, 3.17 eV on O1, 3.36 eV on O2, 3.67 eV on O3 and 3.92 eV on Ba, in the growth that favours each. So those differences needn't be site preferences. The Ni prefers the site of Nb1 to that of O1 by 1.27 eV where the host is grown poorest in Nb or Ba, and the site of Nb1 to that of O1 by 0.86 eV where it is poorest in O. At saturation the heat on Nb1 is 2.41 eV, with chemical potentials, counted from the elements at 0 K, of −0.31 eV for Ni and −0.21 eV for Nb, in equilibrium with solid Ba₃Nb₁₆O₂₃ from the Materials Project, solid NbNi₃ from the Materials Project and solid Ba₄Nb₁₄O₂₃ from the Materials Project. The higher the heat at saturation, the less dissolves.", "With the Ni on Nb1, relaxing moves the nearest atoms: 4 O by between 0.11 Å inwards and 0.01 Å outwards. The Ni stays on the site, and as nearest neighbours has 4 O at 2.00 to 2.11 Å. By the cell's stress and the host's bulk modulus, each atom of Ni would shrink the crystal by 5.5 Å³, or 42% of a mean atom's volume. For the fixed cell's strain, 0.02 eV has been taken off its energy there. The Ni has a moment of 1.04 μB. A real solute's may fluctuate or be screened, which this calculation can't show, and its size and heat depend on it. The cell has a net moment of 1.20 μB, along the solute's.", "On Nb2 the Ni would change the volume by −2.6 Å³, has a moment of 1.46 μB, and has 5 O at 2.03 to 2.14 Å. On O1 it would change the volume by +6.0 Å³, ends 1.12 Å off the site, has next to no moment, and has 4 O at 2.34 Å and 4 Nb at 2.47 Å. On O2 it would change the volume by +7.3 Å³, ends 0.85 Å off the site, has next to no moment, and has 2 Nb at 2.32 Å, 2 O at 2.33 Å and 2 Ba at 2.69 Å. On O3 it would change the volume by +6.2 Å³, ends 0.78 Å off the site, has next to no moment, and has 2 O at 2.20 Å and 2 Nb at 2.34 Å. On Ba it would change the volume by −1.0 Å³, ends 1.59 Å off the site, has a moment of 0.94 μB, and has 4 O at 2.05 to 2.08 Å.", "No site between the atoms was calculated. Each cell was relaxed again after the Ni had been pushed 0.3 Å off its place, so that no symmetry could hold it. That lowered the cell's energy by 2.26 eV for the lone Ni on O1, 0.32 eV for the lone Ni on O2 and 1.29 eV for the lone Ni on Ba, and the results above are for those forms. A lower form may still have been missed. Zero-point motion and the entropy of vibrations are left out."]}, "run_times": {"this_property": ["Choice of a supercell: 3 s on 16 vCPUs (AMD EPYC).", "r²SCAN single point, 21 runs: from 27 s (11 atoms, 960 k-points) to 10 min (66 atoms, 160 k-points, spin-polarised) on 16 vCPUs (AMD EPYC), summing to 60 min.", "r²SCAN relaxation in a fixed cell, 35 runs (66 atoms, 3×3×3 k-mesh): from 28 s (5 steps) to 8.0 min (spin-polarised, 12 steps) on 16 vCPUs (AMD EPYC), summing to 74 min.", "Together these used 36 vCPU-hours.", "Its runs, timed or not, include those on the perfect crystal, but not any shared ones behind its elements' energies and its competing phases."]}}